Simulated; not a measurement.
{"formula": "BaCaAmSbO6", "space_group": "C2/c", "property": "Bader charges", "method": {"name": "r²SCAN, with Bader's analysis of the density", "program": "our DFT code", "known_error": "In our tests on over 100 crystals, our DFT code's and VASP's mean charges of an element differed by 0.01 e in the median, and by about 0.3 e at most, in perchlorates, where our DFT code's match a calculation with all the electrons."}, "notes": ["A Bader charge is not an oxidation state: in a salt it's usually smaller, and in an alloy it also counts how the atoms share the space.", "Our own script averages the atoms' charges, and gives any maximum of the density on a bond between two like atoms of a non-metal or metalloid to those atoms.", "The values leave out spin–orbit coupling.", "The remaining notes are on the crystal's structure and ground state.", "Nearly all the compounds of Am from which the hull is built are copies of like elements' compounds, so a missing competing phase is likelier than usual.", "A partly filled 5f shell has several states in r²SCAN, and a calculation can end in one that is up to 0.1 eV per atom above the lowest, with another gap and another ranking of the magnetic orders. In our tests against measurement, r²SCAN bound trivalent americium too weakly, by about 0.8 eV for each Am atom, and tetravalent by 0.4. So it can make americium divalent where it really isn't.", "The ground state's moments on americium are the spins alone, without the orbital moments that spin–orbit coupling brings. In trivalent americium, the usual kind, the orbital moment cancels the spin, so americium may really have no moment.", "r²SCAN puts the filled 5f levels of americium too high and the empty ones too low, so the real gap may be much wider than r²SCAN's, as it was by 1.5 to 2 eV in our tests of three dioxides.", "With spin–orbit coupling a gap in r²SCAN is usually too narrow, so it needn't be nearer the real one than the gap without.", "r²SCAN can choose the wrong magnetic order, or give one to a crystal that really has none."], "values": {"mean_charges_e": {"Ba": 1.57, "Ca": 1.62, "Am": 2.06, "Sb": 3.01, "O": -1.38}, "mean_basin_volumes_Å3": {"Ba": 22.0, "Ca": 13.4, "Am": 17.3, "Sb": 9.1, "O": 14.4}}, "structure": {"cell": {"a": 8.426, "b": 8.295, "c": 8.484, "beta": 90.2}, "sites": [["Ba", "4e", 0, 0.0154, 0.25], ["Ca", "4e", 0, 0.5161, 0.25], ["Am", "4c", 0.25, 0.25, 0], ["Sb", "4d", 0.25, 0.25, 0.5], ["O", "8f", 0.0231, 0.3027, 0.4425], ["O", "8f", 0.1941, 0.2747, 0.7295], ["O", "8f", 0.2018, 0.0165, 0.5051]], "relaxed_in": "r²SCAN", "starting_structure": "a guess, made by putting other elements into another crystal's structure, with its cell estimated from like compounds, by learned potentials and a fit to DFT's volumes"}, "ground_state": {"method": "r²SCAN", "program": "our DFT code", "energy_above_hull_meV_per_atom": 68, "magnetic_order": "ferromagnetic"}, "notes_on_the_results": {"notes": ["The remaining notes are on the crystal's structure and ground state.", "The crystal's relaxation began in space group P-1 with 20 atoms in the primitive cell, and ended within 0.03 Å of the higher symmetry of space group C2/c."]}, "run_times": {"this_property": ["Our DFT code, r²SCAN single point with Bader charges (20 atoms, 192 k-points, spin-polarised): 3.9 min on 16 vCPUs (Intel Xeon)."]}}